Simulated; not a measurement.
{"formula": "SnSbSe2", "space_group": "P2_1/m", "property": "lattice thermal conductivity", "of": {"temperature_K": 300}, "method": {"name": "harmonic phonons by finite displacements in r²SCAN+rVV10", "program": "Our DFT code for the forces and phonopy 4.13 for the interpolation, with our own scripts for the force constants and sums", "known_error": "In our tests of r²SCAN, 11 of 136 crystals with a measured structure had an imaginary mode, and in 7 crystals whose lowest mode was at 20i to 73i cm⁻¹, VASP's lay within 9 cm⁻¹ of it."}, "notes": ["The electrons are smeared by 0.15 eV, which weakens any anomaly that comes from the Fermi surface.", "In a metal an imaginary mode can depend on the functional: in our test on a compound without moments, one of about 70i cm⁻¹ in r²SCAN was a real 75 in PBEsol.", "The k-points can move a metal's low modes far: in our tests a denser mesh raised one by half in one metal, and made a large imaginary one real in another.", "Wavevectors q are in the reciprocal axes of the conventional cell.", "The values leave out spin–orbit coupling."], "caution": "Some of these results are doubtful; see the notes after them.", "values": {"conductivity_W_per_m_K": null}, "structure": {"cell": {"a": 4.987, "b": 4.081, "c": 11.06, "beta": 92.6}, "sites": [["Sn", "2e", 0.2072, 0.25, 0.0793], ["Sb", "2e", 0.3214, 0.25, 0.563], ["Se", "2e", 0.0589, 0.25, 0.3563], ["Se", "2e", 0.456, 0.25, 0.8531]], "relaxed_in": "r²SCAN+rVV10", "starting_structure": "a calculated one from the Alexandria database"}, "ground_state": {"method": "r²SCAN+rVV10", "program": "our DFT code", "energy_above_hull_meV_per_atom": 90, "magnetic_order": "none"}, "notes_on_the_results": {"notes": ["No conductivity was calculated, since the Boltzmann equation needs every phonon to be real.", "The imaginary modes weren't calculated again with more k-points, although too few can make one where the bands are steep.", "There are imaginary modes at 4 of the 8 wavevectors that were calculated. The lowest calculated mode is 64i cm⁻¹ at q = (1/2, 0, 1/2). It has 63% of its kinetic energy on Se and 35% on Sb, and moves the atoms mostly along b. Se moves furthest. So the crystal, as calculated, would distort at 0 K, unless zero-point motion prevents it. Heat can make such a structure stable, which harmonic phonons can't show."]}, "run_times": {"this_property": ["Our DFT code, r²SCAN+rVV10 single point, 65 runs: from 11 s (8 atoms, 480 k-points) to 2.2 min (16 atoms, 240 k-points) on 16 vCPUs, summing to 81 min.", "phonopy, phonon spectrum and thermal properties from given force constants (8 atoms): 2 s on 4 vCPUs (AMD EPYC).", "phonopy, phonon density of states from given force constants (8 atoms): 2 s on 4 vCPUs (AMD EPYC).", "Together these used 22 vCPU-hours."]}}